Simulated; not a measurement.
{"formula": "C6H6CuIN2O", "space_group": "P2_1/c", "property": "relaxed structure and formation energy", "method": {"name": "r²SCAN+rVV10", "program": "dft", "known_error": "On molecular and organic crystals with hydrogen in our tests, none with a Hubbard U, it put 14 formation energies 0.1 eV per atom below their measured enthalpies, and made volumes 5% too small, on average. Its competing phases and elements may have used any of our builds. Put on one zero, their energies agreed within 0.13 meV per atom in nine of ten, but about one magnetic run in fifty ended in another state."}, "notes": ["The values with spin–orbit coupling rest on a further run, with no atom moved. All the others leave it out.", "The hull is built from a list of measured and predicted phases of these elements, in the same method. Most of those were relaxed by a learned potential and then loosely by DFT, which in a few left the potential's cell as it was.", "In our tests the cohesive energies of 22 transition metals missed by 0.4 eV per atom on average, and a compound carries its elements' errors in proportion.", "The formation energy leaves out zero-point energy, which matters with so much hydrogen.", "An organic compound can lie far above the hull and still keep, since its bonds change only over high barriers.", "The groups are judged by their atoms' distances, and leave out bonds to metals.", "A label such as C1 counts that element's sites, in the structure's order.", "The formation energy is relative to fcc Cu, graphite, O₂ molecules, N₂ molecules, H₂ molecules and solid I₂.", "Our list of phases has no other structure of this formula, so none was compared.", "r²SCAN binds monovalent Cu in halides too weakly against divalent Cu and the metal, by 0.3 to 0.5 eV for each Cu atom in our tests against measurement. So it makes the real CuCl, CuBr and CuI unstable, and halides with less Cu too stable.", "r²SCAN+rVV10 puts Cu's and Ag's filled d levels too high, so such a compound's gap is typically 0.6 to 1.1 eV too narrow, and can close."], "values": {"formation_energy_eV_per_atom": -0.062, "energy_above_hull_meV_per_atom": 316, "cohesive_energy_eV_per_atom": 4.67, "band_gap_eV": 0.75, "gap_is_direct": false, "least_direct_gap_eV": 0.96, "density_g_per_cm3": 2.7, "volume_Å3_per_atom": 11.31, "magnetic_order": "none", "formation_energy_with_spin_orbit_eV_per_atom": -0.061, "band_gap_with_spin_orbit_eV": 0.7, "least_direct_gap_with_spin_orbit_eV": 0.91, "covalent_groups_of_non_metals_per_formula_unit": {"C6H6N2O": 1}, "dimensions_of_bonding": 1, "is_polar": false, "nearest_neighbours_Å": {"O–H": 1.0, "C–H": 1.08, "C–N": 1.28, "C–C": 1.38, "Cu–N": 2.02, "Cu–I": 2.59}, "neighbours": {"Cu": "1 N at 2.02 Å, 3 I (1 at 2.59 and 2 at 2.65 Å) and 2 Cu at 2.63 Å [CuNI₃ tetrahedron, angles 98 to 120°]", "C1, C2 and C4": "1 H at 1.08 to 1.09 Å, 1 N at 1.28 to 1.34 Å and 1 C at 1.39 to 1.45 Å (N–C–C 121 to 123°)", "C3": "3 C (1 at 1.39, 1 at 1.40 and 1 at 1.45 Å)", "C5 and C6": "1 H at 1.08 Å and 2 C at 1.38 to 1.40 Å (C–C–C 119°)", "O": "1 H at 1.00 Å and 1 N at 1.39 Å", "N1": "2 C at 1.34 Å (118° apart) and 1 Cu at 2.02 Å", "N2": "1 C at 1.28 Å and 1 O at 1.39 Å (C–N–O 112°)", "H1, H2, H3, H4 and H5": "1 C at 1.08 to 1.09 Å", "H6": "1 O at 1.00 Å, facing 1 N at 1.75 Å (O–H···N 171°)", "I": "3 Cu (1 at 2.59 and 2 at 2.65 Å)"}, "shortest_distances_of_other_pairs_Å": {"Cu–C": 2.94}, "lowest_mixture_of_other_formulas": [{"formula": "NH4I", "space_group": "P4/nmm", "share_of_atoms": 0.353, "formation_energy_eV_per_atom": -0.499, "structure_is_from": "the Materials Project"}, {"formula": "C", "share_of_atoms": 0.331}, {"formula": "NH4HCO3", "space_group": "Pccn", "share_of_atoms": 0.147, "formation_energy_eV_per_atom": -0.965, "structure_is_from": "the Materials Project"}, {"formula": "NH4CH2O2N", "space_group": "Ibam", "share_of_atoms": 0.081, "formation_energy_eV_per_atom": -0.731, "structure_is_from": "the Materials Project"}, {"formula": "Cu", "share_of_atoms": 0.059}, {"formula": "N2", "space_group": "P4_2/mnm", "share_of_atoms": 0.029, "formation_energy_eV_per_atom": -0.047, "structure_is_from": "the Materials Project"}], "energy_above_that_mixture_meV_per_atom": 316}, "measured": ["Measured at 173 K: a = 13.544 Å, b = 4.110 Å, c = 15.094 Å and β = 105.58° (Aakeröy et al., Chemical Communications, 2000; COD 7110881). The relaxed volume is 5.0% smaller. In the measured cell, the relaxed fractional coordinates put every atom but H within 0.11 Å of its measured place, and every H within 0.36 Å. A measured place of H is often rough, above all where it was found with X-rays, which hardly see H and put it too near the atom that it is bonded to.", "Measured: volume 12.84 Å³/atom (173 K, diffraction).", "Measured: volume 11.90 Å³/atom (173 K, diffraction)."], "structure": {"cell": {"a": 13.459, "b": 3.984, "c": 14.987, "beta": 106.87}, "sites": [["Cu", "4e", 0.0394, 0.1622, 0.3066], ["C", "4e", 0.2058, 0.0234, 0.4795], ["C", "4e", 0.2634, 0.1929, 0.8704], ["C", "4e", 0.3049, 0.0167, 0.5429], ["C", "4e", 0.3183, 0.6561, 0.1309], ["C", "4e", 0.3646, 0.1897, 0.9288], ["C", "4e", 0.3861, 0.1641, 0.5159], ["O", "4e", 0.4043, 0.6143, 0.7657], ["N", "4e", 0.1851, 0.164, 0.3949], ["N", "4e", 0.4087, 0.7143, 0.1865], ["H", "4e", 0.1407, 0.5931, -0.0033], ["H", "4e", 0.2439, 0.0814, 0.8015], ["H", "4e", 0.2495, 0.7498, 0.1473], ["H", "4e", 0.4247, 0.0751, 0.9041], ["H", "4e", 0.4644, 0.1615, 0.5628], ["H", "4e", 0.474, 0.5067, 0.7892], ["I", "4e", 0.0594, 0.1624, 0.1396]], "relaxed_in": "r²SCAN+rVV10", "before_relaxation": {"source": "a measured one from the Crystallography Open Database", "space_group": "P2_1/c", "cell": {"a": 13.544, "b": 4.11, "c": 15.094, "beta": 105.58}, "sites": [["Cu", "4e", 0.0397, 0.1423, 0.3108], ["C", "4e", 0.2061, 0.0145, 0.4821], ["C", "4e", 0.2625, 0.2049, 0.8735], ["C", "4e", 0.3034, 0.0162, 0.5442], ["C", "4e", 0.3175, 0.6507, 0.1321], ["C", "4e", 0.3616, 0.1921, 0.9307], ["C", "4e", 0.3823, 0.1692, 0.5168], ["O", "4e", 0.4019, 0.6367, 0.7658], ["N", "4e", 0.1857, 0.1477, 0.3979], ["N", "4e", 0.4072, 0.6959, 0.1858], ["H", "4e", 0.1541, 0.5932, 0.0062], ["H", "4e", 0.2565, 0.1374, 0.8193], ["H", "4e", 0.2623, 0.7112, 0.152], ["H", "4e", 0.4107, 0.0857, 0.9077], ["H", "4e", 0.4527, 0.171, 0.5562], ["H", "4e", 0.4577, 0.5186, 0.7836], ["I", "4e", 0.0592, 0.1448, 0.142]]}}, "notes_on_the_results": {"notes": ["DFT reaches this structure both by itself and after a learned potential has taken the relaxation's first steps. No distortion of lower symmetry was looked for, except any that an order of spins or orbitals brings, so the crystal may be unstable against one.", "Through its 3 I, Cu shares edges with 2 Cu, and corners with 2 Cu (Cu–I–Cu 98°). That count leaves out C, O and N.", "The strongest bonds, judged by their lengths, form chains, and the shortest contact between those is N–H at 1.75 Å. Between atoms other than H it is O–N at 2.74 Å.", "The relaxed crystal is itself among the listed phases, and the Materials Project or the COD lists a sample in its space group.", "No moments survive from a start with parallel spins.", "The band gap is indirect, from Γ to the zone-boundary point k = (0, 0.5, 0). The least direct gap lies at the zone-boundary point k = (0.5, 0, 0). Here k is in the reciprocal axes of the conventional cell."]}, "run_times": {"relaxation_and_ground_state": ["The learned potential PET-MAD, first guess at the structure, which DFT may not use (68 atoms): 34 s on 4 vCPUs (AMD EPYC).", "r²SCAN+rVV10 single point, 5 runs (68 atoms): from 13 s (20 k-points) to 39 s (96 k-points) on 16 vCPUs (AMD EPYC), summing to 2.2 min.", "r²SCAN+rVV10 relaxation, 3 runs (68 atoms): from 23 s (56 k-points, 2 steps) to 70 s (24 k-points, 15 steps) on 16 vCPUs (AMD EPYC), summing to 2.3 min.", "r²SCAN+rVV10 single point with band energies, 2 runs (68 atoms, 40 k-points): 25 s (bands at 32 k-points) and 46 s (bands at 69 k-points) on 16 vCPUs (AMD EPYC).", "r²SCAN+rVV10+SOC single point with band energies (68 atoms, 20 k-points, bands at 10 k-points): 41 s on 16 vCPUs (AMD EPYC).", "Together these used 1.7 vCPU-hours."]}}